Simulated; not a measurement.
{"series": "Capture at the (0/-1) level of Ni_i in silicon, alone and with a neighbouring defect", "what_changes": "the neighbour", "about": "These values are gathered from the members' own records, and the series may have further members that aren't given here. A pair of members is compared in the methods that have both. The methods disagree on it if two put it in opposite orders, each by more than any stated margin, and it's otherwise too close to tell if one is within that margin. Signs are counted likewise. A percentage is null where the mean size is within the margin. Agreement between methods doesn't show that they're right.", "quantities": [{"quantity": "the level above the valence band, in eV", "methods_and_checks": ["DFT, in supercells of 120 to 224 sites, with the screened hybrid HSE06, r²SCAN with 1/ε∞ of exact exchange (DD-r²SCAN), the middle-range hybrid HISS and plain r²SCAN. Each has its own band edges and its own curves, along the line between the two charges' minima. A small v is a vacancy. HSE06's levels passed their lab check, missing 55 measured ones, mostly in Si, Ge and GaN, by 0.13 eV on average (10% of the gap), while HISS's and r²SCAN's failed it. HSE06's differences within a host missed by 0.14 eV, nearly their own mean size, its only three in oxides were about 0.4 eV too shallow, and no gate oxide or silicon nitride was checked."], "members": [{"member": "B_Si–Ni_i", "note": "Its own record has further notes.", "HSE06": 0.55, "DD-r²SCAN": 0.35, "HISS": 0.93}, {"member": "N_Si–Ni_i"}, {"member": "Al_Si–Ni_i", "note": "Its own record has further notes.", "HSE06": 0.72, "HISS": 1.0, "r²SCAN": 0.4}, {"member": "Zn_Si–Ni_i", "note": "Its own record has further notes.", "DD-r²SCAN": 0.71}, {"member": "Ga_Si–Ni_i", "HISS": 0.96, "r²SCAN": 0.37}]}, {"quantity": "the mean of the two charges' relaxation energies, in eV", "methods_and_checks": ["DFT, in supercells of 120 to 224 sites, with the screened hybrid HSE06, r²SCAN with 1/ε∞ of exact exchange (DD-r²SCAN), the middle-range hybrid HISS and plain r²SCAN. Each has its own band edges and its own curves, along the line between the two charges' minima. A small v is a vacancy. These missed their lab check: 20 in HSE06, mostly in GaN, were too large by 0.17 eV on average (53% of their mean), as an offset and not a factor, though changes within a host were good to 28%."], "members": [{"member": "B_Si–Ni_i", "note": "Its own record has further notes.", "DD-r²SCAN": 0.11, "HISS": 0.18}, {"member": "N_Si–Ni_i"}, {"member": "Al_Si–Ni_i", "note": "Its own record has further notes.", "HSE06": 0.12, "DD-r²SCAN": 0.11, "r²SCAN": 0.09}, {"member": "Zn_Si–Ni_i", "note": "Its own record has further notes.", "DD-r²SCAN": 0.09, "r²SCAN": 0.08}, {"member": "Ga_Si–Ni_i", "HSE06": 0.11, "r²SCAN": 0.08}]}, {"quantity": "the classical barrier to capturing an electron, in eV, where the level is in the gap and the curves give one under 2.5", "methods_and_checks": ["DFT, in supercells of 120 to 224 sites, with the screened hybrid HSE06, r²SCAN with 1/ε∞ of exact exchange (DD-r²SCAN), the middle-range hybrid HISS and plain r²SCAN. Each has its own band edges and its own curves, along the line between the two charges' minima. A small v is a vacancy. These missed their lab check: half of 16 in HSE06 were 0.12 to 2.3 eV where the measured activation energy is under 0.09, so a high one doesn't show that the real capture is slow."], "members": [{"member": "B_Si–Ni_i", "note": "Its own record has further notes. HSE06's is not found, as the level stops moving."}, {"member": "N_Si–Ni_i", "note": "DD-r²SCAN's and r²SCAN's rest on an extended curve."}, {"member": "Al_Si–Ni_i", "note": "Its own record has further notes."}, {"member": "Zn_Si–Ni_i", "note": "Its own record has further notes. HSE06's, DD-r²SCAN's, HISS's and r²SCAN's rest on an extended curve."}, {"member": "Ga_Si–Ni_i"}]}, {"quantity": "the classical barrier to capturing a hole, in eV, where the level is in the gap and the curves give one under 2.5", "methods_and_checks": ["DFT, in supercells of 120 to 224 sites, with the screened hybrid HSE06, r²SCAN with 1/ε∞ of exact exchange (DD-r²SCAN), the middle-range hybrid HISS and plain r²SCAN. Each has its own band edges and its own curves, along the line between the two charges' minima. A small v is a vacancy. These missed their lab check: half of 16 in HSE06 were 0.12 to 2.3 eV where the measured activation energy is under 0.09, so a high one doesn't show that the real capture is slow."], "members": [{"member": "B_Si–Ni_i", "note": "Its own record has further notes. HSE06's, DD-r²SCAN's and HISS's rest on an extended curve."}, {"member": "N_Si–Ni_i", "note": "HSE06's, DD-r²SCAN's, HISS's and r²SCAN's rest on an extended curve."}, {"member": "Al_Si–Ni_i", "note": "Its own record has further notes. HSE06's is 0.7 to 2.0, by where the extension begins. In HSE06 the range of the hole's barrier includes an extension from a point at which two orbitals seem to mix, which tends to be too high."}, {"member": "Zn_Si–Ni_i", "note": "Its own record has further notes. HSE06's is 0.7 to 2.1, by where the extension begins. DD-r²SCAN's, HISS's and r²SCAN's rest on an extended curve. In HSE06 the range of the hole's barrier includes an extension from a point at which two orbitals seem to mix, which tends to be too high."}, {"member": "Ga_Si–Ni_i", "note": "HSE06's is 0.8 to 1.2, by where the extension begins. HISS's and r²SCAN's rest on an extended curve."}]}]}